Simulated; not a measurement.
{"formula": "NbAuGa2", "space_group": "P4/mmm", "property": "relaxed structure and formation energy", "method": {"name": "r²SCAN", "program": "our DFT code", "known_error": "On alloys and other crystals with few anions or none in our tests, it missed measured formation enthalpies by 0.05 eV per atom and volumes by 1.5% on average. Its competing phases and elements may have used any of our builds. Put on one zero, their energies agreed within 0.13 meV per atom in nine of ten, but about one magnetic run in fifty ended in another state."}, "notes": ["A learned potential took the relaxation's first steps, and DFT finished it. No distortion of lower symmetry was looked for, except any that an order of spins or orbitals brings, so the crystal may be unstable against one.", "The values with spin–orbit coupling rest on a further run, with no atom moved. All the others leave it out. In our tests on six compounds, our DFT code and VASP differed by 0.01 eV per atom on average in the coupling's effect on the formation energy.", "The hull is built from a list of measured and predicted phases of these elements, in the same method. Most of those were relaxed by a learned potential and then loosely by DFT, which in a few left the potential's cell as it was.", "In our tests the cohesive energies of 22 transition metals missed by 0.4 eV per atom on average, and a compound carries its elements' errors in proportion.", "The states at the Fermi level are averaged over about 0.1 eV.", "The formation energy is relative to bcc Nb, fcc Au and α-Ga.", "Our list of phases has no other structure of this formula, so none was compared."], "structure": {"cell": {"a": 4.15, "c": 3.769}, "sites": [["Nb", "1a", 0, 0, 0], ["Au", "1c", 0.5, 0.5, 0], ["Ga", "2e", 0, 0.5, 0.5]], "relaxed_in": "r²SCAN", "before_relaxation": {"source": "a calculated one from the Alexandria database", "space_group": "P4/mmm", "cell": {"a": 4.201, "c": 3.785}, "sites": [["Nb", "1a", 0, 0, 0], ["Au", "1c", 0.5, 0.5, 0], ["Ga", "2e", 0, 0.5, 0.5]]}}, "values": {"formation_energy_eV_per_atom": -0.301, "energy_above_hull_meV_per_atom": 20, "cohesive_energy_eV_per_atom": 4.18, "band_gap_eV": 0.0, "states_at_fermi_level_per_eV_per_atom": 0.27, "unenhanced_sommerfeld_coefficient_mJ_per_K2_per_mol_of_atoms": 0.63, "density_g_per_cm3": 10.98, "volume_Å3_per_atom": 16.23, "magnetic_order": "none", "formation_energy_with_spin_orbit_eV_per_atom": -0.312, "band_gap_with_spin_orbit_eV": 0.0, "states_at_fermi_level_with_spin_orbit_per_eV_per_atom": 0.28, "dimensions_of_bonding": 3, "is_polar": false, "nearest_neighbours_Å": {"Au–Ga": 2.8, "Nb–Ga": 2.8}, "neighbours": {"Nb": "8 Ga at 2.80 Å and 4 Au at 2.93 Å [cuboctahedron]", "Au": "8 Ga at 2.80 Å and 4 Nb at 2.93 Å [cuboctahedron]", "Ga": "4 Nb at 2.80 Å, 4 Au at 2.80 Å and 4 Ga at 2.93 Å [cuboctahedron]"}, "shortest_distances_of_other_pairs_Å": {"Nb–Nb": 3.77, "Au–Au": 3.77}, "lowest_mixture_of_other_formulas": [{"formula": "AuGa", "space_group": "Pnma", "share_of_atoms": 0.5, "formation_energy_eV_per_atom": -0.219, "structure_is_from": "the Materials Project"}, {"formula": "Nb3Ga2", "space_group": "P4/mbm", "share_of_atoms": 0.312, "formation_energy_eV_per_atom": -0.449, "structure_is_from": "the Materials Project"}, {"formula": "NbGa2", "space_group": "Pnma", "share_of_atoms": 0.188, "formation_energy_eV_per_atom": -0.378, "structure_is_by_analogy": true}], "energy_above_that_mixture_meV_per_atom": 20}, "notes_on_the_results": {"notes": ["The relaxed crystal is itself among the listed phases, one from Alexandria.", "No lower state came from starting with parallel or opposed spins."]}, "run_times": {"relaxation_and_ground_state": ["The learned potential PET-MAD, first guess at the structure, which DFT may not use (4 atoms): 15 s on 4 vCPUs (AMD EPYC).", "Our DFT code, r²SCAN single point, 13 runs: from 5 s (4 atoms, 500 k-points, light settings) to 15 s (8 atoms, 252 k-points, spin-polarised, light settings) on 4 vCPUs (AMD EPYC), summing to 1.8 min.", "Our DFT code, r²SCAN relaxation (4 atoms, 588 k-points, 6 steps): 15 s on 4 vCPUs (AMD EPYC).", "Our DFT code, r²SCAN relaxation (4 atoms, 3,072 k-points, 5 steps): 12 s on 16 vCPUs (AMD EPYC).", "Our DFT code, r²SCAN single point with band energies (4 atoms, 686 k-points, bands at 291 k-points): 10 s on 4 vCPUs (AMD EPYC).", "Our DFT code, r²SCAN single point with density of states (4 atoms, 2,000 k-points): 19 s on 4 vCPUs (AMD EPYC).", "Our DFT code, r²SCAN+SOC single point with density of states (4 atoms, 2,000 k-points): 12 s on 16 vCPUs (AMD EPYC).", "Together these used 18 vCPU-minutes."]}}